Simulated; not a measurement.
{"formula": "RbK4Cl5", "space_group": "C2/m", "property": "spin–orbit splittings at the band edges", "method": {"name": "r²SCAN with spin–orbit coupling", "program": "dft", "known_error": "In our tests on 11 semiconductors with no atom heavier than tellurium, r²SCAN's split-off energies were typically 5% under the measured ones (in Carrier and Wei, arXiv:cond-mat/0403409), while its gaps are usually too narrow, and its spin splittings have had only one test against measurement (Sakano et al., arXiv:1205.3005)."}, "notes": ["The bands, and so the gap, were made self-consistent with spin–orbit coupling, with no atom moved.", "The crystal has an inversion, which with time reversal keeps every level twofold, so no band's spins are split.", "The remaining notes are on the crystal's structure and ground state.", "The gap of a halide in r²SCAN+rVV10 is typically 25 to 35% too narrow, by our tests."], "caution": "Some of these results are doubtful; see the notes after them.", "values": {"r²SCAN_gap_without_the_coupling_eV": 5.85, "r²SCAN_gap_with_the_coupling_eV": 5.81, "valence_top_at": "Γ", "conduction_bottom_at": "Γ", "valence_spin_splitting_meV": 0, "valence_spin_splitting_coefficient_α_eV_Å": 0, "conduction_spin_splitting_meV": 0, "conduction_spin_splitting_coefficient_α_eV_Å": 0}, "structure": {"cell": {"a": 14.774, "b": 4.449, "c": 10.917, "beta": 119.54}, "sites": [["Rb", "2a", 0, 0, 0], ["K", "4i", 0.2016, 0, 0.7966], ["K", "4i", 0.4019, 0, 0.5999], ["Cl", "2c", 0, 0, 0.5], ["Cl", "4i", 0.2024, 0, 0.3074], ["Cl", "4i", 0.3945, 0, 0.1047]], "relaxed_in": "r²SCAN+rVV10", "starting_structure": "a calculated one from the Alexandria database"}, "ground_state": {"method": "r²SCAN+rVV10", "program": "dft", "energy_above_hull_meV_per_atom": 4, "magnetic_order": "none"}, "notes_on_the_results": {"notes": ["Without the coupling, the valence edge at Γ has three levels within 2.3 meV. With it, the second pair of levels there lies 1.4 meV lower than the first, and the third 124 meV lower. The closest fit to one threefold level has a split-off energy of 124 meV. That doesn't count as a value, since without the coupling another level lies only 196 meV beyond them, and may be among those pairs.", "Without the coupling, the conduction edge isn't a threefold level that lies clear of the other bands, so it gets no split-off energy."]}, "run_times": {"this_property": ["r²SCAN single point, 2 runs (10 atoms): 7 s (30 k-points) and 13 s (120 k-points) on 4 vCPUs (AMD EPYC).", "r²SCAN single point with band energies (10 atoms, 30 k-points, bands at 89 k-points): 7 s on 16 vCPUs (AMD EPYC).", "r²SCAN single point with band energies (10 atoms, 30 k-points, bands at 5 k-points): 9 s on 4 vCPUs (AMD EPYC).", "r²SCAN+SOC single point with band energies (10 atoms, 30 k-points, with a search for the band edges over many further k-points): 13 s on 16 vCPUs (AMD EPYC).", "Together these used 7.3 vCPU-minutes."]}}